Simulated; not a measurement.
{"formula": "CeCoGe2", "space_group": "Cmcm", "property": "Bader charges", "method": {"name": "r²SCAN, with Bader's analysis of the density", "program": "our DFT code", "known_error": "In our tests on over 100 crystals, our DFT code's and VASP's mean charges of an element differed by 0.01 e in the median, and by about 0.3 e at most, in perchlorates, where our DFT code's match a calculation with all the electrons."}, "notes": ["Sites are numbered by element in the order of the structure's list, and are given only where an element's atoms differ by 0.05 e or more.", "A Bader charge is not an oxidation state: in a salt it's usually smaller, and in an alloy it also counts how the atoms share the space.", "Our own script averages the atoms' charges, and gives any maximum of the density on a bond between two like atoms of a non-metal or metalloid to those atoms.", "Electrons between the atoms, as in an electride, count as an atom's unless the density has a maximum there.", "The remaining notes are on the crystal's structure and ground state.", "r²SCAN leaves the 4f electron of trivalent Ce at the Fermi level, which can make an insulator a metal. A partly filled 4f shell has several states in r²SCAN, and a calculation can end in one that is up to 0.1 eV per atom above the lowest.", "r²SCAN can give a metal moments that are too large, or that the real one lacks, and can choose the wrong order."], "caution": "The crystal's structure or ground state is in some doubt; see the notes after the results.", "values": {"mean_charges_e": {"Ce": 1.5, "Co": -0.42, "Ge": -0.54}, "charges_of_unlike_sites_e": {"Ge1": -0.74, "Ge2": -0.34}, "mean_basin_volumes_Å3": {"Ce": 20.5, "Co": 14.1, "Ge": 19.8}}, "structure": {"cell": {"a": 4.22, "b": 16.799, "c": 4.18}, "sites": [["Ce", "4c", 0, 0.1103, 0.25], ["Co", "4c", 0, 0.3197, 0.25], ["Ge", "4c", 0, 0.4564, 0.25], ["Ge", "4c", 0, 0.7501, 0.25]], "relaxed_in": "r²SCAN", "starting_structure": "a calculated one from the Materials Project"}, "ground_state": {"method": "r²SCAN", "program": "our DFT code", "energy_above_hull_meV_per_atom": 0, "magnetic_order": "antiferromagnetic"}, "notes_on_the_results": {"notes": ["The remaining notes are on the crystal's structure and ground state.", "In its magnetic order, a distortion strains the crystal by up to 0.3% and shifts atoms by up to 0.02 Å, which is averaged out in the structure that is given."]}, "run_times": {"this_property": ["Our DFT code, r²SCAN single point with Bader charges (16 atoms, 350 k-points, spin-polarised): 8.7 min on 16 vCPUs (AMD EPYC)."]}}